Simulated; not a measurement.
{"formula": "Rb2BaSnSe4", "space_group": "I-42m", "property": "effective masses", "method": {"name": "r²SCAN+rVV10 without spin–orbit coupling or phonons, as the bare bands' conductivity masses, averaged over each edge's carriers at 300 K", "program": "The DFT code and BoltzTraP2 26.3.1", "known_error": "In our tests against HSE06 with spin–orbit coupling, r²SCAN's mean masses were 8% off for the electrons of 12 semiconductors and 13% off for the holes of nine, which were mostly too light."}, "notes": ["A carrier's mass is the harmonic mean over directions.", "The distance to the next band is the least at one k-point, among the states within 0.1 eV of the edge.", "Spin–orbit coupling on its heavy atoms can change the masses markedly.", "Coordinates of k are in the reciprocal axes of the conventional cell.", "The remaining notes are on the crystal's structure and ground state.", "The gap in r²SCAN+rVV10 is typically 20 to 30% too narrow, by our tests."], "caution": "Some of these results are doubtful; see the notes after them.", "structure": {"cell": {"a": 8.153, "c": 7.858}, "sites": [["Rb", "4c", 0, 0.5, 0], ["Ba", "2a", 0, 0, 0], ["Sn", "2b", 0, 0, 0.5], ["Se", "8i", 0.1805, 0.1805, 0.3091]], "relaxed_in": "r²SCAN+rVV10", "starting_structure": "a calculated one, made by putting other elements into a structure from the Materials Project or the Crystallography Open Database and relaxing it with the learned potential PET-OMat"}, "values": {"electron_mass_mₑ": 0.41, "electron_masses_by_direction_mₑ": {"in the ab plane": 0.4, "along c": 0.44}, "electron_density_of_states_mass_mₑ": 0.38, "effective_density_of_conduction_states_at_300_K_per_cm3": 6e+18, "conduction_bottom_at": "Γ", "distance_to_the_next_conduction_band_eV": 1.33, "hole_mass_mₑ": 1.9, "hole_masses_by_direction_mₑ": {"in the ab plane": 1.6, "along c": 2.8}, "hole_density_of_states_mass_mₑ": 2.5, "effective_density_of_valence_states_at_300_K_per_cm3": 9.7e+19, "valence_top_at": "zone-boundary point k = (1, 0, 0)", "distance_to_the_next_valence_band_eV": 0.0}, "ground_state": {"method": "r²SCAN+rVV10", "program": "dft", "energy_above_hull_meV_per_atom": 10, "magnetic_order": "none"}, "notes_on_the_results": {"notes": ["HSE06 puts the valence top at Γ, so the holes' masses may differ from these.", "With spin–orbit coupling the valence top is at Γ, so the holes' masses may differ from these."]}, "run_times": {"this_property": ["r²SCAN+rVV10 single point with band energies, 2 runs (8 atoms, 32 k-points): 21 s (bands at 27 k-points) and 23 s (bands at 34 k-points) on 4 vCPUs (Intel Xeon).", "r²SCAN+rVV10 single point with band energies, 4 runs (8 atoms, 32 k-points): from 6 s (bands at 119 k-points) to 12 s (bands at 320 k-points) on 16 vCPUs (AMD EPYC), summing to 38 s.", "BoltzTraP2, band interpolation and Boltzmann transport (8 atoms, 5 bands, 302 irreducible k-points): 11 s on 4 vCPUs (Intel Xeon).", "Together these used 14 vCPU-minutes."]}}